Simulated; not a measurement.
{"film": "Ir", "face": "Ir(111)", "precursor": "Ir(C2H4)2Cp", "co_reactants": ["(CH3)2NNH2"], "abbreviations": {"CpH": "cyclopentadiene, C5H6", "Cp": "cyclopentadienyl, C5H5"}, "about": "A calculated cycle of thermal atomic layer deposition (ALD), in growth on one face of the film itself, so it says nothing of nucleation on another material. Its values are calculated, and use a measurement only where they say so. The precursor and the process may never have been tried, and volatility wasn't calculated. * marks an adsorbed species, (g) a gas and (s) a solid. Formulas show which atoms are joined, and no multiple bonds.", "caveat": "In rev-vdW-DF2's tests of this slab with Cl, CO and an adatom, a finer k-mesh than the energies' moved an energy of adsorption by up to 0.02 eV (1.0%), a wider cell (where the site was the same) by 0.05 eV (2.3%), and more held layers by 0.06 eV (2.9%), where the percentages are of those energies' mean size.", "series": ["Thermal ALD on Ir(111) with (CH3)2NNH2, in which the metal's precursor changes", "Thermal ALD on Ir(111) from Ir(C2H4)2Cp, in which the co-reactant changes", "Thermal ALD from Ir(C2H4)2Cp and (CH3)2NNH2, in which the film or its face changes"], "conditions": "Ir(C2H4)2Cp at 10 Pa for 2 s, then (CH3)2NNH2 at 100 Pa for 10 s, each followed by 5 s in vacuum.", "method": {"slab": "The slab was cut from the crystal at rev-vdW-DF2's lattice (a = 3.859 Å), and is 11.1 Å thick, with its lowest 67% of atoms held.", "dft": "Plane-wave PAW DFT in our DFT code. Each adsorbed fragment and each step was calculated alone on a slab about 11 to 14 Å wide. Learned potentials proposed poses and paths, and rev-vdW-DF2 gave the structures and the adsorbates' harmonic vibrations. r²SCAN+rVV10, optB88-vdW and RPBE are single points on those. optB88-vdW is close kin to rev-vdW-DF2, so their agreement shows little. RPBE has no dispersion, and can leave a molecule unbound on those structures, which acts as a false barrier to its landing, so its kinetics means little for bulky precursors.", "network": "The steps were listed by rule: the loss of each ligand, the scissions of small fragments, chosen transfers of H and of ligands, and the ways to volatile products. A step outside that list may be faster. A metal complex or silane that any of our cycles doses is taken only in the pose in which it lands, even where a step makes it on the face. Some have a form that is lower by 0.2 to about 2 eV, so such a step can be far too slow. A larger ligand breaks down only by the one or two routes that a rough search with the learned potential PET-MAD found easiest, and takes H in one order. That choice matters: for one Ru precursor, adding other cycles' carbon fragments cut the growth 7 to 600 times, and the precursor's own deposition thousands of times.", "rates": "Harmonic transition-state theory, on the adsorbates' own modes less a saddle's lowest, with those under 50 cm⁻¹ raised to that, and ideal gases with their full entropy. There's no tunnelling, and equivalent paths count once. Diffusion and a molecule's landing in its adsorbed state are assumed to have no barrier. An atom joins or leaves a solid, with no barrier, as a bare adatom. On a flat face a lone one usually lies well above the solid, so the last ligand may leave more easily at a real step or island. A metal atom can also do so with one of the face's O, as at a kink, and in a further run with one halogen. Either can give etching, which may or may not be real. Where DFT's layers of a compound film's own elements, or of Al or Zn, gather into islands, atoms also pass straight between those and the solids, which can speed etching as well as growth, though a step's values are a lone adatom's. Other atoms first have to leave theirs.", "simulation": "Our own mean-field rate equations, with 15 sites a nm² and nothing fitted to measurements, ran from the clean face for up to 100 cycles. Residues can go on building up for thousands, so even a growth that isn't marked as still changing may later fall, or stop. By-products never return, one with a metal, Si or B but no C or H leaves no faster than its vapour pressure in that functional allows (where it isn't also a reactant, and the calculated solids and 100 Pa of O2 can make it up; RPBE's is often many powers of ten above the others', and can give false etching), and the face keeps its structure. In a cycle, residues stay on top and block the face, and a solid that their chemical potentials favour is only noted. The precursor was also run by itself, on the steps that all its cycles on this face share, and once more with its metal's carbides, nitrides, oxides and phosphides free to grow and one atomic layer of the film within reach. Any carbon of its own can also become graphite, with no barrier, in a third such run, and in no other. In those three its own O, and its N except on a nitride, are crowded as its other fragments are. No other solid has a surface of its own, so the model can miss the growth of an oxide that ends a real window. The cycles ended sooner only where they repeated exactly, or were very slow to integrate. Any others are marked as still changing if their deposit varied by over 5% plus 0.005 atoms a nm² in the last 30, unless they swing. A swing's mean can depend on the time steps. Bare foreign adatoms that are under 1e-20 a site name no solid, unless the face also holds islands of them, or bare carbon chains.", "crowding": "A fragment's binding weakens as in DFT's layers of it, or of one with the same two or more atoms other than H, and steeply beyond the densest, which a small cell can make too sharp for a large ligand. Any other, and NH3, is raised by the layer's spreading pressure times its van der Waals footprint, and if it's volatile by at most its binding. Any attraction in DFT's layers is left out, unless single atoms gather into islands. A gas with a calculated vapour pressure counts as volatile above 1e-4 Pa, a sharp switch that can itself start or stop the growth. Only this cycle's own layers lend their curves, so another cycle on this face may crowd the same fragment differently. A molecule that may lie on top of the layer takes almost no room, so one that evaporates slowly can pile up past a layer. A metal complex's saddle is raised as its reactants are, and any other by the mean of its two sides. There are no hydrogen bonds between unlike species, so NH3 and H2O are hindered too much. In 5678 of our rev-vdW-DF2 calculations of a fragment or a saddle in a layer of another, made after this rule was chosen, the mean rise was 0.52 eV, and 0.80 eV by this rule, whose mean error was 0.50 eV (77% of the rises' mean size). 40% of those layers were of O, CO, Cl or F, and 75% on pure metals. A full layer can jam, since a step's products need their whole size in it, which can give a false lack of growth. Growth can be very sensitive to those sizes: making one residue 7% smaller cut one cycle's a hundredfold, and giving fragments that differ only in H their own sizes, in place of one, moved some onsets by over 200 K, in several functionals alike. The model also assumes that H crowds only H, that bare metal atoms crowd only each other, that a co-reactant's own O, N, halogen, Si, B, Al or Zn species crowd only each other (but for O beside a halide or oxide precursor), and that all the rest crowd each other. In DFT's layers those groups do crowd each other. The assumption stands in for a real layer's defects and for reactions on top of it, so the groups' amounts can add up to more than a real face holds. One further run has a single group. Where a layer was calculated in two cells, and its lone fragment binds more strongly in the wider one than in the narrower, that gain is left out, as is any smaller repulsion."}, "checks_against_measurements": ["This model missed our pass mark against published processes (70% of each outcome right, and temperatures within 50 K, better than guessing their median and 75% in order). So did an earlier version, whose cases guided its changes. It ran at its own doses, on flat faces, and is fitted to no case, but wasn't built blind to any. Growth counted, self-limited or not, at any temperature that the paper tried, unless one foreign solid stayed favoured. The figures are rev-vdW-DF2's. Its new cases are too few for a pass. Of 6 processes that grew the metal, it grew it in 3, but all of those are just old cases with one more dose. In 6 that grew an oxide or a nitride, it grew no metal, but nothing else either. For 7 precursors, its temperatures of decomposition were a mean 219 K from the published ones (42% of the absolute temperature; +162 K with its sign), or 120 K (23%; +40 K) if their carbon can become graphite, against 85 K for guessing their median. Many of the published ones are only upper bounds, and one is disputed. On the old cases, which are no test of the changes, it grew the metal in 19 of the 24 that did (RPBE in 4, and rev-vdW-DF2 in 2 if every adsorbate crowds every other), and wrongly in 3 of the 11 that didn't. It was off by 78 K (16%; +58 K) in 18 lowest reported temperatures of growth, against 47 K for guessing, and by 267 K (50%; +255 K) in 8 of decomposition, or 126 K (24%; +37 K) with graphite, against 86 K. Temperatures outside 50 to 650 °C count as those ends, and without graphite 9 of the 15 precursors didn't decompose below 650 °C. Most of the processes that grew the metal burn the ligands of Ru, Rh or Ir, and none confirms the model's growth from a chloride, or of a silicide or an aluminide.", "Against the tabulated enthalpies of 26 whole reactions of 12 precursors (halides, carbonyls and RuO₄), for each molecule of precursor, the mean absolute error was 1.57 eV (47% of the mean size) in rev-vdW-DF2, 1.59 (47%) in r²SCAN+rVV10, 1.94 (57%) in optB88-vdW and 1.76 (52%) in RPBE. Every one was too far uphill in every method, so the methods' spread doesn't show this error. VASP repeated three of them in all but RPBE, and was a further 0.05 to 0.36 eV uphill (2% to 13% of the error). In rev-vdW-DF2, 93 differences between them of over 0.3 eV (5.1 on average) were 15% off, and 95% had the right sign. So rev-vdW-DF2 missed our pass mark (0.5 eV and 15%). For 3 that burn two precursors' ligands, the mean absolute error was 5.53 eV (8.9% of the mean size) in rev-vdW-DF2, 4.46 (7.1%) in r²SCAN+rVV10, 5.67 (9.1%) in optB88-vdW and 4.88 (7.8%) in RPBE. So rev-vdW-DF2 missed our pass mark (the same).", "Against 15 barriers of small molecules on Ru, Rh, Ir and NiAl, derived from measurements (three are those of functionals that match molecular beams, one of them RPBE), the mean absolute error was 0.41 eV (46% of the mean size) in rev-vdW-DF2, 0.50 (55%) in r²SCAN+rVV10, 0.35 (39%) in optB88-vdW and 0.16 (18%) in RPBE. On average rev-vdW-DF2 put the 7 from the gas 0.56 eV (77%) too low, the 5 splittings on the surface 0.29 eV (31%) too low and the 3 recombinations 0.28 eV (22%) too high. In rev-vdW-DF2, 29 differences between them of over 0.2 eV (0.87 on average) were 58% off, and 86% had the right sign. So rev-vdW-DF2 missed our pass mark (0.2 eV and 25%, with differences under 50% off and 85% right in sign). RPBE met it. Trends between faces are barely tested. No measured case had a halogen, a precursor or a large ligand, or was on Mo or a silicide.", "Against 9 binding energies of H, O and small molecules on Ru, Rh and Ir, derived from measurements, the mean absolute error was 0.33 eV (29% of the mean size) in rev-vdW-DF2, 0.49 (43%) in r²SCAN+rVV10, 0.33 (29%) in optB88-vdW and 0.29 (25%) in RPBE. In rev-vdW-DF2, all of them were too strong. RPBE's error is mostly that of NH₃ and two alkanes, which it binds too weakly or not at all. In rev-vdW-DF2, 7 differences between them of over 0.2 eV (0.61 on average) were 25% off, and 100% had the right sign. So rev-vdW-DF2 missed our pass mark (0.2 eV and 25%, with differences under 50% off and 85% right in sign). Trends between faces are barely tested. No measured case had a halogen, a precursor or a large ligand, or was on Mo or a compound."], "this_network": {"fragments": 84, "steps": {"with a saddle": 124, "with no saddle on their lowest proposed path": 1, "with an estimated top": 4}, "layers": 14}, "how_steps_are_given": "Each functional's list is the reaction energy and the barrier (electronic, in eV), and log10 of the rate constant per second at 200, 300 and 400 °C. All are for the bare face, and count from reactants that lie apart, so crowding changes them. A rate is the constant times each reactant's coverage, and a landing's is for one site at its dose's pressure. The bonds and the prefactor are rev-vdW-DF2's, and the prefactor goes with the electronic barrier at 300 °C. The lists of fastest steps rank only scissions, chosen transfers and desorption, and not additions or most other reverse steps, which may be faster.", "cycle": {"simulation": "rev-vdW-DF2's at 450 °C", "outcome": "self-limited growth, with solid C favoured", "its last cycle's balance for each Ir atom, to two figures, without traces but with side reactions, which an endless supply of gas can make huge": "Ir(C2H4)2Cp(g) + 46000 (CH3)2NNH2(g) → Ir(s) + 0.16 HN(CH3)2(g) + 34000 CH3NCH2(g) + 1.8 C2H4(g) + 0.18 N2H4(g) + 0.51 CH2NH(g) + 0.056 NHNH(g) + 23000 HCN(g) + 76000 H2(g) + 14000 N2(g) + 7300 NH3(g)", "route": "One closed route along that cycle's net flows, for one unit of Ir. Others run beside it, so its net reaction needn't be the balance.", "net": {"reaction": "Ir(C2H4)2Cp(g) + 10 (CH3)2NNH2(g) → Ir(s) + 9 CH3NCH2(g) + 11 HCN(g) + 37/2 H2(g)", "electronic energy, and free energy at 200, 300 and 400 °C with each gas at 1 bar, in eV": {"rev-vdW-DF2": [18.57, -5.46, -9.39, -13.37], "r²SCAN+rVV10": [21.41, -2.62, -6.55, -10.53], "optB88-vdW": [16.98, -7.05, -10.98, -14.96], "RPBE": [14.27, -9.76, -13.69, -17.67]}, "agreement": "The functionals agree on the sign at 300 °C, where they differ by up to 7.14 eV, or 70% of its mean size.", "by_other_methods": {"about": "Enthalpy at 298 K, partly from measurement. The gases and the solid's free atoms are in each method, in Gaussians, with rev-vdW-DF2's vibrations. The atoms condense by their elements' measured enthalpies of sublimation (CRC Handbook, 2000), and a compound forms from its elements in rev-vdW-DF2. It has no spin–orbit coupling, whose lowering of a heavy atom would put deposition further downhill. No rate or simulation uses it. Against the tabulated enthalpies of 12 reductions of gaseous halides and oxides by H₂, the mean absolute error was 0.46 eV (20% of the mean size) in ωB97M-V, 0.55 (23%) in ωB97M(2) and 0.35 (15%) in CCSD(T). So ωB97M-V missed our pass mark (0.5 eV and 15%). On the 26 reactions by which the slabs' methods were checked, the mean absolute error was 0.72 eV (21% of the mean size) in ωB97M-V, 0.85 (25%) in ωB97M(2) and 0.32 (9.4%) in CCSD(T). On the 3 that burn ligands, the mean absolute error was 1.68 eV (2.7% of the mean size) in ωB97M-V, 1.68 (2.7%) in ωB97M(2) and 0.32 (2.1%) in CCSD(T) (on the 1 that gave a value). No scored case had Rh or Ir.", "enthalpy_at_25_°C_eV": {"CCSD(T)": 11.69, "ωB97M-V": 13.74, "ωB97M(2)": 13.43}}}, "doses": [{"dose": "Ir(C2H4)2Cp", "sum": "Ir(C2H4)2Cp(g) + 6 CN* + 5 N* → Ir(s) + CCHCHC* + 11 HCN(g)", "steps": [{"step": "Ir(C2H4)2Cp(g) → Ir(C2H4)2(Cp)*", "rev-vdW-DF2": [-1.07, 0.0, 3.7, 3.6, 3.6], "r²SCAN+rVV10": [-1.4, 0.0, 3.7, 3.6, 3.6], "optB88-vdW": [-1.12, 0.0, 3.7, 3.6, 3.6], "RPBE": [0.33, 0.33, -5.7, -5.0, -4.4]}, {"step": "Ir(C2H4)2(Cp)* → Ir(cyclo[CCHCHCHCH])(C2H4)2* + H*", "note": "Its lowest proposed path had no saddle. Any further barrier is the height of a pose on that path over the lowest one.", "rev-vdW-DF2": [-2.71, 0.16, 11.9, 12.1, 12.3], "r²SCAN+rVV10": [-3.01, 0.17, 11.8, 12.1, 12.2], "optB88-vdW": [-2.52, 0.18, 11.7, 12.0, 12.1], "RPBE": [-1.62, 0.3, 10.5, 11.0, 11.3], "log10_prefactor": 13.6}, {"step": "Ir(cyclo[CCHCHCHCH])(C2H4)2* → Ir(C2H4)2* + cyclo[CCHCHCHCH]*", "rev-vdW-DF2": [0.58, 0.83, 5.3, 6.8, 7.8], "r²SCAN+rVV10": [0.5, 0.88, 4.7, 6.3, 7.4], "optB88-vdW": [0.6, 0.73, 6.3, 7.6, 8.5], "RPBE": [0.51, 0.69, 6.7, 8.0, 8.9], "bonds_at_the_saddle": "Ir–C 3.17 Å", "log10_prefactor": 14.0}, {"step": "Ir(C2H4)2* → Ir(C2H4)* + C2H4*", "rev-vdW-DF2": [-0.24, 0.26, 10.0, 10.4, 10.7], "r²SCAN+rVV10": [-0.21, 0.28, 9.7, 10.2, 10.5], "optB88-vdW": [-0.24, 0.27, 9.8, 10.3, 10.6], "RPBE": [-0.31, 0.32, 9.4, 9.9, 10.2], "bonds_at_the_saddle": "Ir–C 2.86 Å", "log10_prefactor": 12.7}, {"step": "cyclo[CCHCHCHCH]* → CHCHCHCHC*", "rev-vdW-DF2": [-0.77, 0.88, 4.1, 5.6, 6.8], "r²SCAN+rVV10": [-0.87, 0.86, 4.3, 5.9, 7.0], "optB88-vdW": [-0.73, 0.92, 3.6, 5.3, 6.5], "RPBE": [-0.75, 0.9, 3.9, 5.5, 6.7], "bonds_at_the_saddle": "C–C 2.00 Å", "log10_prefactor": 13.4}, {"step": "CHCHCHCHC* → CCHCHCHC* + H*", "rev-vdW-DF2": [-0.17, 0.52, 9.1, 9.9, 10.5], "r²SCAN+rVV10": [-0.21, 0.49, 9.4, 10.2, 10.7], "optB88-vdW": [-0.2, 0.55, 8.8, 9.7, 10.3], "RPBE": [-0.25, 0.49, 9.4, 10.1, 10.7], "bonds_at_the_saddle": "C–H 1.32 Å", "log10_prefactor": 14.4}, {"step": "CCHCHCHC* → CHCHCHC* + C*", "rev-vdW-DF2": [0.59, 1.66, -4.9, -1.9, 0.2], "r²SCAN+rVV10": [0.45, 1.64, -4.8, -1.8, 0.3], "optB88-vdW": [0.71, 1.67, -5.1, -2.1, 0.1], "RPBE": [0.73, 1.72, -5.6, -2.5, -0.3], "bonds_at_the_saddle": "C–C 2.58 Å", "log10_prefactor": 12.6}, {"step": "CHCHCHC* → CCHCHC* + H*", "rev-vdW-DF2": [-0.28, 0.32, 11.0, 11.4, 11.7], "r²SCAN+rVV10": [-0.36, 0.27, 11.6, 11.9, 12.1], "optB88-vdW": [-0.21, 0.43, 9.9, 10.5, 11.0], "RPBE": [-0.22, 0.39, 10.3, 10.8, 11.2], "bonds_at_the_saddle": "C–H 1.46 Å", "log10_prefactor": 14.3}, {"step": "Ir(C2H4)* → Ir* + C2H4*", "rev-vdW-DF2": [0.68, 1.09, 0.6, 2.5, 3.9], "r²SCAN+rVV10": [0.74, 1.11, 0.4, 2.4, 3.8], "optB88-vdW": [0.67, 1.12, 0.3, 2.3, 3.7], "RPBE": [1.04, 1.48, -3.6, -0.9, 1.0], "bonds_at_the_saddle": "Ir–C 2.36 Å", "log10_prefactor": 12.1}, {"step": "C2H4* → CH2CH* + H*", "times": "2", "rev-vdW-DF2": [-0.17, 0.28, 10.9, 11.2, 11.4], "r²SCAN+rVV10": [-0.25, 0.2, 11.7, 11.8, 12.0], "optB88-vdW": [-0.08, 0.4, 9.6, 10.1, 10.5], "RPBE": [-0.06, 0.39, 9.7, 10.2, 10.6], "bonds_at_the_saddle": "C–H 1.48 Å", "log10_prefactor": 13.6}, {"step": "CH2CH* → CH2C* + H*", "times": "2", "rev-vdW-DF2": [-0.45, 0.17, 12.1, 12.3, 12.5], "r²SCAN+rVV10": [-0.6, 0.04, 13.0, 13.1, 13.1], "optB88-vdW": [-0.39, 0.26, 11.2, 11.6, 11.8], "RPBE": [-0.42, 0.19, 11.9, 12.1, 12.3], "bonds_at_the_saddle": "C–H 1.39 Å", "log10_prefactor": 13.8}, {"step": "CH2C* → CHC* + H*", "times": "2", "rev-vdW-DF2": [0.66, 1.44, -0.1, 2.3, 4.0], "r²SCAN+rVV10": [0.58, 1.46, -0.4, 2.0, 3.8], "optB88-vdW": [0.72, 1.5, -0.8, 1.7, 3.5], "RPBE": [0.75, 1.55, -1.3, 1.3, 3.1], "bonds_at_the_saddle": "C–H 1.60 Å", "log10_prefactor": 14.9}, {"step": "CHC* → CH* + C*", "times": "2", "rev-vdW-DF2": [-0.72, 0.72, 5.1, 6.4, 7.3], "r²SCAN+rVV10": [-0.79, 0.73, 5.1, 6.4, 7.3], "optB88-vdW": [-0.68, 0.74, 5.0, 6.3, 7.2], "RPBE": [-0.65, 0.76, 4.8, 6.1, 7.1], "bonds_at_the_saddle": "C–C 2.29 Å", "log10_prefactor": 12.8}, {"step": "CH* + N* → HCN*", "times": "2", "rev-vdW-DF2": [0.89, 1.75, -5.2, -1.9, 0.4], "r²SCAN+rVV10": [0.99, 1.85, -6.3, -2.8, -0.4], "optB88-vdW": [0.82, 1.75, -5.2, -2.0, 0.3], "RPBE": [0.8, 1.7, -4.7, -1.5, 0.7], "bonds_at_the_saddle": "C–N 1.71 Å", "log10_prefactor": 13.5}, {"step": "C* + N* → CN*", "times": "3", "rev-vdW-DF2": [0.52, 2.03, -7.8, -4.0, -1.4], "r²SCAN+rVV10": [0.6, 2.18, -9.3, -5.3, -2.5], "optB88-vdW": [0.37, 2.03, -7.7, -4.0, -1.4], "RPBE": [0.28, 1.96, -7.0, -3.4, -0.8], "bonds_at_the_saddle": "C–N 1.79 Å", "log10_prefactor": 13.8}, {"step": "CN* + H* → HCN*", "times": "9", "rev-vdW-DF2": [-0.1, 0.95, 2.7, 4.4, 5.6], "r²SCAN+rVV10": [0.01, 1.07, 1.4, 3.3, 4.7], "optB88-vdW": [-0.05, 1.04, 1.8, 3.6, 4.9], "RPBE": [-0.02, 1.02, 2.0, 3.8, 5.1], "bonds_at_the_saddle": "C–H 1.32 Å", "log10_prefactor": 12.8}, {"step": "HCN* → HCN(g)", "times": "11", "rev-vdW-DF2": [1.42, 1.42, 2.4, 5.0, 6.7], "r²SCAN+rVV10": [1.67, 1.67, -0.2, 2.8, 4.9], "optB88-vdW": [1.27, 1.27, 3.9, 6.2, 7.8], "RPBE": [0.67, 0.67, 10.3, 11.5, 12.3], "log10_prefactor": 17.4}, {"step": "Ir* → Ir(s)", "reaction_energy_eV": {"rev-vdW-DF2": -1.83, "r²SCAN+rVV10": -1.93, "optB88-vdW": -1.73, "RPBE": -1.72}}]}, {"dose": "(CH3)2NNH2", "sum": "10 (CH3)2NNH2(g) + CCHCHC* → 9 CH3NCH2(g) + 37/2 H2(g) + 6 CN* + 5 N*", "steps": [{"step": "(CH3)2NNH2(g) → (CH3)2NNH2*", "times": "10", "rev-vdW-DF2": [-1.85, 0.0, 5.0, 5.0, 4.9], "r²SCAN+rVV10": [-2.19, 0.0, 5.0, 5.0, 4.9], "optB88-vdW": [-1.83, 0.0, 5.0, 5.0, 4.9], "RPBE": [-0.47, 0.0, 3.8, 3.1, 2.7]}, {"step": "(CH3)2NNH2* → N(CH3)2* + NH2*", "times": "10", "rev-vdW-DF2": [-0.88, 0.2, 11.5, 11.8, 12.0], "r²SCAN+rVV10": [-0.96, 0.29, 10.6, 11.0, 11.3], "optB88-vdW": [-0.86, 0.17, 11.9, 12.1, 12.2], "RPBE": [-0.81, 0.2, 11.5, 11.8, 12.0], "bonds_at_the_saddle": "N–N 1.90 Å", "log10_prefactor": 13.5}, {"step": "CCHCHC* → CHCHC* + C*", "rev-vdW-DF2": [0.53, 1.65, -3.9, -0.9, 1.2], "r²SCAN+rVV10": [0.42, 1.69, -4.3, -1.3, 0.9], "optB88-vdW": [0.54, 1.65, -4.0, -0.9, 1.2], "RPBE": [0.57, 1.69, -4.3, -1.2, 0.9], "bonds_at_the_saddle": "C–C 2.13 Å", "log10_prefactor": 13.6}, {"step": "N(CH3)2* → CH3NCH2* + H*", "times": "10", "rev-vdW-DF2": [-0.54, 0.39, 9.7, 10.3, 10.7], "r²SCAN+rVV10": [-0.6, 0.35, 10.1, 10.6, 10.9], "optB88-vdW": [-0.48, 0.48, 8.7, 9.5, 10.0], "RPBE": [-0.46, 0.46, 8.9, 9.6, 10.1], "bonds_at_the_saddle": "C–H 1.40 Å", "log10_prefactor": 13.6}, {"step": "CH3NCH2* → CH3NCH* + H*", "rev-vdW-DF2": [-0.25, 0.66, 7.7, 8.8, 9.5], "r²SCAN+rVV10": [-0.31, 0.72, 7.0, 8.2, 9.1], "optB88-vdW": [-0.27, 0.68, 7.5, 8.6, 9.4], "RPBE": [-0.38, 0.58, 8.6, 9.5, 10.2], "bonds_at_the_saddle": "C–H 1.20 Å", "log10_prefactor": 14.6}, {"step": "CH3NCH2* → CH3NCH2(g)", "times": "9", "rev-vdW-DF2": [1.98, 1.98, -1.9, 1.6, 4.1], "r²SCAN+rVV10": [2.27, 2.27, -4.9, -0.9, 1.9], "optB88-vdW": [1.9, 1.9, -1.1, 2.3, 4.6], "RPBE": [0.85, 0.85, 10.2, 11.6, 12.6], "log10_prefactor": 19.0}, {"step": "CH3NCH* → CH2NCH* + H*", "rev-vdW-DF2": [0.19, 0.83, 5.1, 6.4, 7.3], "r²SCAN+rVV10": [0.16, 0.85, 4.9, 6.2, 7.1], "optB88-vdW": [0.26, 0.92, 4.1, 5.5, 6.5], "RPBE": [0.32, 1.06, 2.7, 4.3, 5.5], "bonds_at_the_saddle": "C–H 1.57 Å", "log10_prefactor": 13.7}, {"step": "CH2NCH* → CHNCH* + H*", "rev-vdW-DF2": [0.29, 0.83, 5.8, 7.1, 8.0], "r²SCAN+rVV10": [0.22, 0.76, 6.5, 7.7, 8.5], "optB88-vdW": [0.29, 0.86, 5.5, 6.8, 7.8], "RPBE": [0.34, 0.87, 5.4, 6.7, 7.7], "bonds_at_the_saddle": "C–H 1.47 Å", "log10_prefactor": 14.4}, {"step": "CHNCH* → CHNC* + H*", "rev-vdW-DF2": [0.07, 0.66, 7.5, 8.5, 9.2], "r²SCAN+rVV10": [-0.03, 0.62, 7.9, 8.8, 9.5], "optB88-vdW": [0.14, 0.73, 6.8, 7.9, 8.7], "RPBE": [0.07, 0.69, 7.2, 8.3, 9.0], "bonds_at_the_saddle": "C–H 1.48 Å", "log10_prefactor": 14.3}, {"step": "CHCHC* → CHC* + CH*", "rev-vdW-DF2": [0.0, 1.27, 0.6, 2.9, 4.5], "r²SCAN+rVV10": [-0.08, 1.32, 0.2, 2.5, 4.1], "optB88-vdW": [0.05, 1.3, 0.4, 2.7, 4.3], "RPBE": [0.01, 1.29, 0.5, 2.8, 4.4], "bonds_at_the_saddle": "C–C 2.00 Å", "log10_prefactor": 14.1}, {"step": "CHNC* → CN* + CH*", "rev-vdW-DF2": [-0.62, 0.76, 5.3, 6.7, 7.6], "r²SCAN+rVV10": [-0.79, 0.71, 5.9, 7.1, 8.0], "optB88-vdW": [-0.62, 0.82, 4.6, 6.1, 7.1], "RPBE": [-0.58, 0.89, 3.8, 5.4, 6.6], "bonds_at_the_saddle": "N–C 1.86 Å", "log10_prefactor": 13.3}, {"step": "CHC* → CH* + C*", "values": "as above"}, {"step": "NH2* → NH* + H*", "times": "10", "rev-vdW-DF2": [-0.21, 1.04, 3.8, 5.5, 6.6], "r²SCAN+rVV10": [-0.25, 1.05, 3.7, 5.4, 6.6], "optB88-vdW": [-0.19, 1.1, 3.2, 5.0, 6.2], "RPBE": [-0.15, 1.13, 2.9, 4.7, 6.0], "bonds_at_the_saddle": "N–H 1.36 Å", "log10_prefactor": 14.6}, {"step": "CH* → C* + H*", "times": "3", "rev-vdW-DF2": [0.47, 1.1, 2.6, 4.5, 5.8], "r²SCAN+rVV10": [0.37, 1.05, 3.2, 4.9, 6.2], "optB88-vdW": [0.5, 1.17, 1.9, 3.9, 5.3], "RPBE": [0.54, 1.17, 1.9, 3.9, 5.3], "bonds_at_the_saddle": "C–H 1.53 Å", "log10_prefactor": 14.2}, {"step": "NH* → H* + N*", "times": "10", "rev-vdW-DF2": [0.21, 1.19, 2.1, 4.1, 5.5], "r²SCAN+rVV10": [0.14, 1.21, 2.0, 4.0, 5.4], "optB88-vdW": [0.23, 1.24, 1.6, 3.7, 5.1], "RPBE": [0.23, 1.2, 2.1, 4.1, 5.5], "bonds_at_the_saddle": "N–H 1.41 Å", "log10_prefactor": 14.6}, {"step": "C* + N* → CN*", "times": "5", "values": "as above"}, {"step": "2 H* → H2*", "times": "37/2", "rev-vdW-DF2": [0.96, 1.01, 4.0, 6.0, 7.3], "r²SCAN+rVV10": [1.18, 1.19, 2.2, 4.4, 6.0], "optB88-vdW": [0.88, 0.95, 4.7, 6.5, 7.8], "RPBE": [0.77, 0.93, 4.9, 6.7, 7.9], "bonds_at_the_saddle": "H–H 0.76 Å", "log10_prefactor": 14.9}, {"step": "H2* → H2(g)", "times": "37/2", "rev-vdW-DF2": [0.05, 0.05, 11.1, 11.0, 11.0], "r²SCAN+rVV10": [0.06, 0.06, 11.0, 10.9, 10.9], "optB88-vdW": [0.06, 0.06, 11.0, 10.9, 10.9], "RPBE": [-0.02, 0.0, 11.8, 11.6, 11.5], "log10_prefactor": 11.4}]}]}, "competing_reactions": {"fastest_steps_of_each_reactant_and_ligand": {"Ir(C2H4)2(Cp)*": [{"step": "Ir(C2H4)2(Cp)* → Ir(cyclo[CCHCHCHCH])(C2H4)2* + H*", "values": "as above"}, {"step": "Ir(C2H4)2(Cp)* → Ir(C2H4)2Cp(g)", "rev-vdW-DF2": [1.07, 1.07, 7.5, 9.4, 10.7], "r²SCAN+rVV10": [1.4, 1.4, 4.0, 6.5, 8.2], "optB88-vdW": [1.12, 1.12, 6.9, 8.9, 10.3], "RPBE": [-0.33, 0.0, 13.0, 13.1, 13.1], "log10_prefactor": 18.8}, {"step": "Ir(C2H4)2(Cp)* → Ir(C2H4)2* + (Cp)*", "note": "Its top isn't a converged saddle, but is held where a learned potential's was.", "rev-vdW-DF2": [-2.73, 0.56, 8.2, 9.2, 9.9], "r²SCAN+rVV10": [-3.06, 0.61, 7.7, 8.8, 9.5], "optB88-vdW": [-2.58, 0.62, 7.6, 8.7, 9.5], "RPBE": [-1.78, 0.76, 6.1, 7.5, 8.4], "log10_prefactor": 14.1}], "(CH3)2NNH2*": [{"step": "(CH3)2NNH2* → N(CH3)2* + NH2*", "values": "as above"}, {"step": "(CH3)2NNH2* → CH3N(CH2)NH2* + H*", "rev-vdW-DF2": [-0.43, 0.74, 7.0, 8.1, 8.9], "r²SCAN+rVV10": [-0.52, 0.77, 6.7, 7.9, 8.7], "optB88-vdW": [-0.35, 0.8, 6.3, 7.6, 8.4], "RPBE": [-0.29, 0.68, 7.5, 8.6, 9.3], "bonds_at_the_saddle": "C–H 1.52 Å", "log10_prefactor": 14.6}, {"step": "(CH3)2NNH2* → (CH3)2NNH2(g)", "rev-vdW-DF2": [1.85, 1.85, -0.4, 2.8, 5.0], "r²SCAN+rVV10": [2.19, 2.19, -4.1, -0.2, 2.4], "optB88-vdW": [1.83, 1.83, -0.2, 3.0, 5.2], "RPBE": [0.47, 0.47, 13.0, 13.1, 13.1], "log10_prefactor": 19.0}], "C2H4*": [{"step": "C2H4* → CH2CH* + H*", "values": "as above"}, {"step": "C2H4* → C2H4(g)", "rev-vdW-DF2": [1.39, 1.39, 2.7, 5.1, 6.8], "r²SCAN+rVV10": [1.6, 1.6, 0.4, 3.2, 5.2], "optB88-vdW": [1.35, 1.35, 3.1, 5.5, 7.1], "RPBE": [0.61, 0.61, 11.0, 12.0, 12.7], "log10_prefactor": 17.3}, {"step": "C2H4* → 2 CH2*", "rev-vdW-DF2": [0.34, 1.45, -1.7, 0.9, 2.8], "r²SCAN+rVV10": [0.27, 1.45, -1.7, 0.9, 2.8], "optB88-vdW": [0.41, 1.52, -2.4, 0.4, 2.3], "RPBE": [0.42, 1.54, -2.6, 0.2, 2.1], "bonds_at_the_saddle": "C–C 2.07 Å", "log10_prefactor": 13.7}], "(Cp)*": [{"step": "(Cp)* → cyclo[CCHCHCHCH]* + H*", "rev-vdW-DF2": [0.6, 1.15, 2.8, 4.7, 6.0], "r²SCAN+rVV10": [0.56, 1.15, 2.8, 4.7, 6.0], "optB88-vdW": [0.66, 1.21, 2.1, 4.1, 5.6], "RPBE": [0.68, 1.21, 2.2, 4.2, 5.6], "bonds_at_the_saddle": "C–H 1.57 Å", "log10_prefactor": 14.8}, {"step": "(Cp)* → CHCHCHCHCH*", "rev-vdW-DF2": [0.11, 1.13, 1.6, 3.7, 5.1], "r²SCAN+rVV10": [0.09, 1.17, 1.3, 3.4, 4.8], "optB88-vdW": [0.15, 1.19, 1.0, 3.2, 4.7], "RPBE": [0.19, 1.21, 0.9, 3.0, 4.5], "bonds_at_the_saddle": "C–C 2.02 Å", "log10_prefactor": 13.6}]}, "the_precursor_alone": {"about": "One dose and purge of the precursor on the clean face at 400 °C, in rev-vdW-DF2's simulation.", "gases_given_off_less_taken_up_per_nm2": {"H2(g)": 7.0, "Ir(C2H4)2Cp(g)": -1.9, "C2H4(g)": 0.46}, "left_on_each_nm2": {"CCHCHC*": 2.9, "CCHCHCHC*": 0.77, "C*": 0.15}, "one_of_its_routes": "Ir(C2H4)2Cp(g) → Ir(s) + CCHCHCHC* + 2 C2H4(g) + H2(g)", "steps": [{"step": "Ir(C2H4)2Cp(g) → Ir(C2H4)2(Cp)*", "values": "as above"}, {"step": "Ir(C2H4)2(Cp)* → Ir(cyclo[CCHCHCHCH])(C2H4)2* + H*", "values": "as above"}, {"step": "Ir(cyclo[CCHCHCHCH])(C2H4)2* → Ir(C2H4)2* + cyclo[CCHCHCHCH]*", "values": "as above"}, {"step": "Ir(C2H4)2* → Ir(C2H4)* + C2H4*", "values": "as above"}, {"step": "cyclo[CCHCHCHCH]* → CHCHCHCHC*", "values": "as above"}, {"step": "CHCHCHCHC* → CCHCHCHC* + H*", "values": "as above"}, {"step": "Ir(C2H4)* → Ir* + C2H4*", "values": "as above"}, {"step": "C2H4* → C2H4(g)", "times": "2", "values": "as above"}, {"step": "2 H* → H2*", "values": "as above"}, {"step": "H2* → H2(g)", "values": "as above"}, {"step": "Ir* → Ir(s)", "values": "as above"}]}, "by_thermodynamics": {"about": "Each reactant's most favourable overall reaction by itself or with the film, whatever its rate, among the calculated solids and this network's gases, by rev-vdW-DF2's free energy at 300 °C.", "Ir(C2H4)2Cp": {"reaction": "Ir(C2H4)2Cp(g) → Ir(s) + 23/4 C(s) + 13/4 CH4(g)", "electronic energy, and free energy at 200, 300 and 400 °C with each gas at 1 bar, in eV": {"rev-vdW-DF2": [-5.13, -6.44, -6.68, -6.92], "r²SCAN+rVV10": [-5.27, -6.58, -6.82, -7.06], "optB88-vdW": [-5.21, -6.52, -6.77, -7.0], "RPBE": [-4.32, -5.63, -5.88, -6.11]}, "agreement": "The functionals agree on the sign at 300 °C, where they differ by up to 0.94 eV, or 14% of its mean size."}, "(CH3)2NNH2": {"reaction": "(CH3)2NNH2(g) → N2(g) + 2 CH4(g)", "electronic energy, and free energy at 200, 300 and 400 °C with each gas at 1 bar, in eV": {"rev-vdW-DF2": [-1.71, -3.26, -3.54, -3.81], "r²SCAN+rVV10": [-1.76, -3.32, -3.59, -3.87], "optB88-vdW": [-1.83, -3.38, -3.66, -3.94], "RPBE": [-2.3, -3.86, -4.13, -4.41]}, "agreement": "The functionals agree on the sign at 300 °C, where they differ by up to 0.59 eV, or 16% of its mean size."}}, "decomposition_in_the_gas": {"method": "Single points in Gaussian bases in our DFT code, on PBE0-D3(BJ) structures, for the single steps that a search with the learned potential OrbMol-v2 found likeliest. Saddles have transition-state theory's rates, and bonds that break without one a ceiling, from rejoining at every collision. The rates are for 10 Pa of the vapour in 100 Pa of N2, and are forward ones alone, so less is lost where the products rejoin. Surfaces, chains and routes of several steps aren't counted, and can be far faster. Against 5 measured rates of silanes' and aluminium alkyls' eliminations at high pressure, the rates were off by a mean factor of 18.1 in ωB97M-V, 19.8 in PBE0-D3(BJ) and 86.0 in r²SCAN-D4. As free-energy barriers, in ωB97M-V, 8 differences between them of over 0.2 eV (0.68 on average) were 29% off, and 100% had the right sign. So ωB97M-V missed our pass mark (tenfold, with differences under 50% off and 85% right in sign). No transition metal's rate was checked, nor the slowing at low pressure. These rates aren't in the simulation.", "Ir(C2H4)2Cp": {"fastest_at_400_°C": "Ir(C2H4)2Cp → Ir(C2H4)Cp + C2H4", "log10 of a ceiling on the calculated channels' forward rate per second at 200, 300 and 400 °C": {"ωB97M-V": [-3.6, 0.2, 2.9], "PBE0-D3(BJ)": [-4.6, -0.6, 2.2], "r²SCAN-D4": [-4.5, -0.5, 2.4], "ωB97M(2)": [-5.3, -1.1, 1.8], "CCSD(T)": [-4.0, -0.1, 2.7]}}, "(CH3)2NNH2": {"fastest_at_400_°C": "(CH3)2NNH2 → N(CH3)2 + NH2", "log10 of a ceiling on the calculated channels' forward rate per second at 200, 300 and 400 °C": {"ωB97M-V": [-9.6, -4.9, -1.7], "PBE0-D3(BJ)": [-8.5, -4.0, -1.1], "r²SCAN-D4": [-6.3, -2.5, 0.1], "ωB97M(2)": [-10.2, -5.3, -2.0], "CCSD(T)": [-9.4, -4.7, -1.6]}}}}, "simulated_growth": {"about": "Simulated every 25 °C. Growth is the metal's atoms a nm² in the last cycle, and counts from 0.15. It's unlimited, as in chemical vapour deposition, if it's over 30 or if a dose of the precursor by itself still deposits over a quarter as much after 200 to 1,900 s of it, on the shared steps, which lack any traps or routes that this cycle's add. That deposit may then still be changing, by tenfold or more. What one reactant deposits otherwise is named at about that share, and etching is a net loss of the metal. Such rates assume an endless supply of gas. Self-limited growth needn't be saturated, since the cycle may clear the residues that stop a reactant by itself. A window is where growth is self-limited, the metal's share of the deposit is within 9 at.% of the film's, the precursor doesn't go on depositing with its residues, and no foreign solid is named. One is named only if it's favoured at the end of every dose (in unlimited growth, of the precursor's), among the elements and the incomplete set of compounds, nearly all binary, that were calculated. The face also has to hold over one atom a nm² of each of its foreign elements, even if only in whole ligands, so a solid may be favoured within a window too. Of several, the one that gains most for each of its atoms is named, though another may be more stable. All four functionals put every checked deposition from a halide, a carbonyl or RuO4 too far uphill, by about half of its enthalpy's mean size, so a lack of growth, or etching, may be false even where they agree.", "doubt": "The precursor's carbon has no sink in the model's main runs, so any that stays shuts the face, and limits the growth by assumption. A lack of deposition by the precursor alone, or a window's upper end, is therefore no sign that it's stable. In the other limit, if its carbon can also become graphite with no barrier, which may be too easy, the precursor alone first goes on depositing at 400 °C in rev-vdW-DF2. Only bare C atoms and chains become graphite, so any other fragments can jam the face, and delay that by over 100 K.", "rev-vdW-DF2": {"outcomes": {"50 to 425 °C": "no growth of Ir, with solid C favoured", "450 to 650 °C": "self-limited growth, with solid C favoured"}, "°C": [100, 150, 200, 250, 300, 350, 400], "Ir in a cycle": [0, 0, 0, 0, 0, 0, 0], "Ir from the precursor alone, with no sink for its carbon": [0, 0.0092, 0.013, 0, 0, 0, 0], "Ir from the precursor alone, if its residues can form solids, and its carbon graphite, with no barrier": [0, 0.0069, 0.0083, 0, 0, 0, 3.0], "C left in broken ligands by its first dose": [9.1, 8.0, 11, 13, 15, 16, 16], "at_400_°C_where_the_cycles_give_no_growth": {"left_on_each_nm2": {"N*": 4.4, "CCHCHC*": 4.3}, "most_limiting_step": "CHCHC* → CHC* + CH*, in the dose and purge of (CH3)2NNH2. Its barrier on the bare face is 1.27 eV. Made ten times faster both ways, it raises the growth a few cycles later from 0.0042 to 0.11, the most of 43 tried that pile up no residue. Over the last 20 of 200 more cycles the mean growth is 0.1 with that haste, and 0.0042 without."}}, "r²SCAN+rVV10": {"outcomes": {"50 to 475 °C": "no growth of Ir, with solid C favoured", "500 to 650 °C": "self-limited growth, with solid C favoured"}, "°C": [100, 150, 200, 250, 300, 350, 400], "Ir in a cycle": [0, 0, 0.0066, 0, 0, 0, 0], "Ir from the precursor alone, with no sink for its carbon": [0, 0, 0.0091, 0, 0, 0, 0], "Ir from the precursor alone, if its residues can form solids, and its carbon graphite, with no barrier": [0, 0.0053, 0.0053, 0, 0, 0, 0.017], "still_changing_in_the_last_cycle": "200 °C", "C left in broken ligands by its first dose": [9.2, 9.1, 9.8, 14, 16, 16, 16], "at_400_°C_where_the_cycles_give_no_growth": {"left_on_each_nm2": {"N*": 5.2, "CCHCHC*": 4.3}, "most_limiting_step": "CH* + N* → HCN*, in the dose and purge of (CH3)2NNH2. Its barrier on the bare face is 1.85 eV. Made ten times faster both ways, it raises the growth a few cycles later from 0.00026 to 0.0015, the most of 44 tried that pile up no residue. Over the last 20 of 200 more cycles the mean growth is 0.0016 with that haste, and 0.00022 without."}}, "optB88-vdW": {"outcomes": {"50 to 425 °C": "no growth of Ir, with solid C favoured", "450 to 650 °C": "self-limited growth, with solid C favoured"}, "°C": [100, 150, 200, 250, 300, 350, 400], "Ir in a cycle": [0, 0.0063, 0, 0.0052, 0, 0, 0.011], "Ir from the precursor alone, with no sink for its carbon": [0, 0.0074, 0.0082, 0, 0, 0, 0], "Ir from the precursor alone, if its residues can form solids, and its carbon graphite, with no barrier": [0, 0.014, 0.0059, 0, 0, 0, 2.9], "C left in broken ligands by its first dose": [8.9, 5.6, 7.0, 14, 15, 15, 16], "at_400_°C_where_the_cycles_give_no_growth": {"left_on_each_nm2": {"CCHCHC*": 4.3, "N*": 4.2}, "most_limiting_step": "CH* + N* → HCN*, in the dose and purge of (CH3)2NNH2. Its barrier on the bare face is 1.75 eV. Made ten times faster both ways, it raises the growth a few cycles later from 0.011 to 0.14, the most of 52 tried that pile up no residue. Over the last 20 of 200 more cycles the mean growth is 0.15 with that haste, and 0.011 without."}}, "RPBE": {"outcomes": {"50 to 250 °C": "no growth of Ir, with solid C favoured", "275 to 650 °C": "no growth of Ir"}, "°C": [100, 150, 200, 250, 300, 350, 400], "Ir in a cycle": [0, 0, 0, 0, 0, 0, 0], "Ir from the precursor alone, with no sink for its carbon": [0, 0, 0, 0, 0, 0, 0], "Ir from the precursor alone, if its residues can form solids, and its carbon graphite, with no barrier": [0, 0, 0, 0, 0, 0, 0], "C left in broken ligands by its first dose": [0, 0, 0, 0, 0, 0, 0], "at_400_°C_where_the_cycles_give_no_growth": {"left_on_each_nm2": {"N*": 3.9, "CN*": 0.34}, "most_limiting_step": "Ir(C2H4)2(Cp)* → Ir(cyclo[CCHCHCHCH])(C2H4)2* + H*, in the dose and purge of Ir(C2H4)2Cp. Its barrier on the bare face is 0.30 eV. Made ten times faster both ways, it raises the growth a few cycles later from 1.3e-05 to 0.00012, the most of 61 tried that pile up no residue. Over the last 20 of 200 more cycles the mean growth is 0.00012 with that haste, and 1.3e-05 without."}}, "rev-vdW-DF2, if every adsorbate crowds every other": {"50 to 100 °C": "no growth of Ir", "125 to 375 °C": "no growth of Ir, with solid C favoured", "400 to 450 °C": "self-limited growth, with solid C favoured", "475 to 650 °C": "self-limited growth"}}, "one_simulated_cycle": {"about": "Cycle 6 of rev-vdW-DF2's simulation at 450 °C, on each nm². Only the largest amounts are given.", "doses": [{"dose": "Ir(C2H4)2Cp", "gases_given_off_less_taken_up": {"HCN(g)": 0.87, "C2H4(g)": 0.32, "Ir(C2H4)2Cp(g)": -0.18, "N2(g)": 0.021, "H2(g)": 0.019}, "left_after_its_purge": {"CCHCHC*": 4.1, "N*": 3.3, "C*": 0.16, "CN*": 0.14}}, {"dose": "(CH3)2NNH2", "gases_given_off_less_taken_up": {"H2(g)": 14000, "(CH3)2NNH2(g)": -8500, "CH3NCH2(g)": 6300, "HCN(g)": 4300, "N2(g)": 2500, "NH3(g)": 1300, "CH2NH(g)": 0.093}, "left_after_its_purge": {"CCHCHC*": 4.0, "N*": 3.9, "CN*": 0.48, "C*": 0.061}}]}, "simulated_window_up_to_400_°C": {"rev-vdW-DF2": "none", "r²SCAN+rVV10": "none", "optB88-vdW": "none", "RPBE": "none", "agreement": "No functional has one.", "rev-vdW-DF2, if every adsorbate crowds every other": "none"}}